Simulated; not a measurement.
{"material": "amorphous SiO₂/largely crystalline HfO₂ with an oxide layer of 75% Be and 25% Ti", "family": "dipole layers between amorphous silica and largely crystalline hafnia", "design": {"dopant": "Ti", "codopant": "Be", "share": 75}, "added_cations_1e14_per_cm2": {"Be": 5.44, "Ti": 1.81}, "method": "Learned potentials made this structure. NEP89 quenched the two films, and PET-MAD relaxed them, and then, with every mass set to 25 u, melted the middle of the stack at 5000 K, held it at 3200 K for 4.5 ps, cooled it to 1400 K in 9 ps and then to 100 K, and relaxed it. r²SCAN at 500 eV (PAW, Γ point, dipole correction) then relaxed it for up to 12 steps, towards 0.12 eV/Å. Atoms tagged 0 stayed where the potentials put them, and those tagged 2 moved as one body. The undoped stacks' and crystalline oxides' values were calculated beforehand in the DFT code, with the same PAW files. A threshold shift is the vacuum step of a blank, which is the same stack with a layer of HfO₂, less this stack's.", "check_against_measurements": "This method missed its check: for six elements, differences between mean shifts were 0.32 V off, where 0.25 was allowed and predicting no change gives 0.44. That supports a large change's direction, and not its size. The other quantities are unchecked. No measured shift was compared for Be. Measured with Ti alone, in other stacks: about +0.25 V for 1 nm of its oxide (Maeng et al., Applied Physics Letters 96, 082905, 2010).", "limits": "There is no silicon channel, gate metal or fixed charge, and the layer was put at the interface by hand. The potentials have no explicit long-range electrostatics. PET-MAD's energies favour large dipoles more than r²SCAN's do, so it probably exaggerates differences between layers. The slab's free faces can set its gap. The melt's height is fixed by an assumed volume for each oxide, which the added thickness mostly repeats.", "note": "This is one small glass. Its step scatters from glass to glass by 0.6 to 1.2 V, depending on the layer, so only the mean of many is a prediction. A state's shares are as the DFT code divides it among the atoms, and another division would give other shares.", "zero_of_the_shifts": "The blank only adds HfO₂ to HfO₂, which should shift nothing, yet its vacuum step lies 0.26 ± 0.05 V from that of the stack with no layer, for an unknown cause. So the zero of these shifts is unsure by about that much, and those from the blank were mostly more negative than the measured ones.", "threshold_shift_of_all_cells_V": {"mean": 0.125, "standard_error": 0.074, "cells": 128, "mean_from_the_stack_with_no_layer": 0.389}, "r2SCAN": {"vacuum_step_hafnia_less_silica_eV": -1.097, "slab_gap_eV": 2.943, "highest_filled_state_shares": {"Si": 0.0, "O": 0.96, "Hf": 0.04, "Ti": 0.0, "Be": 0.0}, "lowest_empty_state_shares": {"Si": 0.01, "O": 0.21, "Hf": 0.05, "Ti": 0.72, "Be": 0.01}, "threshold_shift_V": -0.529, "largest_force_left_eV_per_angstrom": 0.117, "dopants": {"Be": {"effective_coordination_number": 3.32, "oxygen_bond_angstrom": 1.617, "share_of_its_oxygens_on_Si": 0.32, "share_of_its_oxygens_on_Hf": 0.79}, "Ti": {"effective_coordination_number": 3.89, "oxygen_bond_angstrom": 1.83, "share_of_its_oxygens_on_Si": 0.38, "share_of_its_oxygens_on_Hf": 0.62}}, "Si_O_Si_bridges": 41, "oxygens_on_one_Si": 14, "O_O_bonds": 0}, "structure_from_the_learned_potentials": {"cell_angstrom": [10.5, 10.5, 28.0], "elements": "Si Si O O Si O O Si O Si Si Si O O O O Si Si O O O O Si O O O O O Si O Si O O O O O Si O Si O Si O O O O O O O O O Si O Si Si Si Si O Si O O O O O Si Si O O O O O O Si O O O O O O Hf O O O O O Hf O O Hf O Hf O O Hf O O O Hf Hf O Hf Hf O O Hf O O O O Hf Hf O Hf Hf Hf O O O O Hf O O O O O O O Hf O Hf Hf O O Hf O O O O Hf Hf Hf O Hf O O Ti Be O Be O O O O O O Be Be O O O Be Be Ti", "tags": "100111101110010111010010101001011010100111000111111010001110000100111010112212212112222221111121121222211212222121211112221111112122212121211122111111111111111111", "positions_angstrom": [[8.256, 2.675, 14.529], [10.06, 7.42, 6.335], [2.42, 7.739, 7.474], [3.728, 7.883, 9.707], [8.496, 7.764, 17.832], [0.885, 3.541, 9.536], [6.876, 3.592, 10.393], [6.4, 3.985, 6.882], [5.478, 0.184, 10.72], [2.674, 10.456, 12.063], [8.971, 1.228, 11.768], [7.18, 6.887, 6.029], [9.618, 8.591, 7.387], [5.52, 2.491, 12.088], [2.889, 2.609, 8.398], [0.384, 9.337, 9.849], [10.417, 3.709, 10.824], [7.74, 4.676, 9.602], [6.654, 5.325, 5.939], [0.336, 4.331, 12.239], [2.307, 5.9, 5.678], [6.117, 7.909, 5.298], [5.484, 3.776, 11.136], [0.992, 3.598, 6.872], [4.299, 4.093, 10.051], [8.722, 7.001, 5.469], [8.665, 8.052, 10.851], [6.251, 1.048, 8.446], [8.091, 9.01, 7.752], [9.233, 4.591, 10.146], [3.432, 8.661, 8.324], [2.024, 0.528, 10.699], [0.176, 8.03, 12.39], [0.709, 1.144, 8.319], [9.583, 10.248, 12.025], [4.889, 4.062, 7.451], [7.377, 7.142, 11.236], [2.571, 5.163, 8.152], [4.986, 8.916, 5.923], [3.628, 6.738, 12.174], [1.439, 0.011, 9.275], [9.854, 1.122, 18.453], [0.806, 8.001, 5.431], [0.138, 6.085, 7.096], [6.625, 2.439, 6.301], [8.488, 1.856, 13.157], [7.827, 1.11, 10.659], [7.719, 6.473, 12.688], [10.085, 2.149, 11.116], [7.18, 6.139, 9.987], [4.281, 7.907, 11.214], [2.778, 10.134, 8.317], [9.991, 8.908, 11.183], [1.266, 2.675, 8.207], [3.678, 4.028, 8.518], [6.469, 0.862, 6.821], [5.616, 5.02, 12.182], [5.306, 0.894, 12.203], [8.888, 4.194, 14.347], [7.447, 4.266, 8.081], [7.717, 10.283, 6.765], [4.834, 8.659, 7.53], [3.55, 8.438, 5.237], [6.776, 0.309, 9.764], [1.484, 5.181, 6.926], [7.299, 7.582, 7.515], [3.72, 1.047, 12.597], [7.575, 9.51, 9.201], [0.461, 9.012, 15.392], [5.354, 0.035, 5.896], [5.906, 7.873, 11.373], [2.321, 7.546, 5.859], [4.537, 1.105, 17.923], [8.181, 8.704, 14.186], [3.578, 4.414, 22.712], [6.023, 7.908, 22.76], [2.416, 0.965, 19.201], [6.343, 6.157, 20.948], [7.46, 0.909, 21.228], [9.455, 9.138, 17.798], [3.622, 6.153, 20.751], [1.002, 4.293, 14.916], [1.882, 5.979, 17.086], [8.876, 9.656, 20.751], [7.46, 4.408, 21.234], [8.83, 7.909, 22.708], [3.576, 0.909, 22.703], [2.211, 7.906, 21.229], [6.018, 0.904, 22.753], [2.77, 3.117, 15.229], [7.534, 0.489, 19.094], [9.053, 1.861, 15.704], [0.158, 5.352, 16.553], [6.607, 2.63, 14.79], [8.824, 0.911, 22.704], [9.746, 6.62, 14.939], [3.227, 6.05, 18.588], [10.124, 6.156, 22.337], [2.604, 7.97, 19.029], [2.211, 4.408, 21.234], [4.876, 9.654, 22.331], [6.342, 2.659, 20.945], [1.096, 9.657, 20.95], [8.448, 2.633, 18.624], [4.652, 3.392, 16.396], [6.022, 4.404, 22.763], [6.585, 5.018, 15.624], [8.87, 2.662, 20.751], [4.873, 6.155, 22.339], [2.208, 0.908, 21.232], [3.621, 2.664, 20.753], [6.128, 4.619, 17.631], [7.463, 7.906, 21.233], [3.418, 2.713, 18.654], [1.092, 6.156, 20.942], [1.328, 10.457, 17.087], [6.856, 2.621, 17.43], [7.521, 8.163, 19.082], [0.275, 1.854, 16.791], [8.828, 4.414, 22.709], [3.624, 9.654, 20.747], [1.091, 2.657, 20.942], [3.558, 9.142, 16.389], [4.67, 4.331, 18.875], [2.083, 2.87, 17.086], [4.128, 4.444, 14.272], [3.356, 9.813, 18.475], [9.471, 6.5, 17.714], [10.123, 9.656, 22.338], [5.396, 8.213, 16.468], [0.773, 7.904, 22.759], [0.767, 0.908, 22.761], [4.873, 2.657, 22.338], [7.561, 4.447, 19.041], [0.771, 4.404, 22.759], [2.23, 4.376, 19.183], [3.58, 7.907, 22.702], [5.613, 1.369, 16.254], [10.122, 2.657, 22.336], [2.265, 10.341, 15.186], [6.293, 9.998, 15.737], [7.679, 6.419, 14.645], [6.347, 9.655, 20.94], [8.87, 6.159, 20.751], [9.953, 8.27, 14.055], [6.935, 9.77, 14.272], [3.642, 9.201, 11.86], [10.437, 4.313, 13.701], [1.736, 10.059, 13.299], [4.917, 6.447, 17.443], [6.22, 0.094, 13.231], [7.436, 7.546, 16.572], [5.314, 9.167, 18.327], [1.317, 1.627, 14.999], [5.571, 3.892, 15.084], [0.202, 9.392, 16.884], [5.582, 7.194, 14.544], [3.811, 1.262, 15.243], [9.932, 3.638, 17.524], [9.051, 10.311, 18.98], [6.586, 9.578, 19.157], [4.683, 5.947, 13.371]]}, "structure_after_r2SCAN": {"cell_angstrom": [10.5, 10.5, 28.0], "elements": "Si Si O O Si O O Si O Si Si Si O O O O Si Si O O O O Si O O O O O Si O Si O O O O O Si O Si O Si O O O O O O O O O Si O Si Si Si Si O Si O O O O O Si Si O O O O O O Si O O O O O O Hf O O O O O Hf O O Hf O Hf O O Hf O O O Hf Hf O Hf Hf O O Hf O O O O Hf Hf O Hf Hf Hf O O O O Hf O O O O O O O Hf O Hf Hf O O Hf O O O O Hf Hf Hf O Hf O O Ti Be O Be O O O O O O Be Be O O O Be Be Ti", "tags": "100111101110010111010010101001011010100111000111111010001110000100111010112212212112222221111121121222211212222121211112221111112122212121211122111111111111111111", "positions_angstrom": [[8.164, 2.771, 14.462], [10.06, 7.42, 6.335], [2.42, 7.739, 7.474], [3.708, 7.868, 9.685], [8.39, 8.011, 17.731], [0.876, 3.528, 9.536], [6.882, 3.593, 10.405], [6.4, 3.985, 6.882], [5.375, 0.162, 10.668], [2.62, 10.446, 12.034], [8.906, 1.221, 11.763], [7.18, 6.887, 6.029], [9.618, 8.591, 7.387], [5.409, 2.498, 12.02], [2.889, 2.609, 8.398], [0.393, 9.338, 9.826], [10.382, 3.703, 10.8], [7.726, 4.682, 9.6], [6.654, 5.325, 5.939], [0.314, 4.312, 12.212], [2.307, 5.9, 5.678], [6.117, 7.909, 5.298], [5.475, 3.808, 11.118], [0.992, 3.598, 6.872], [4.297, 4.14, 10.038], [8.722, 7.001, 5.469], [8.667, 8.037, 10.764], [6.251, 1.048, 8.446], [8.091, 9.01, 7.752], [9.228, 4.62, 10.114], [3.432, 8.661, 8.324], [2.018, 0.562, 10.672], [0.159, 8.037, 12.344], [0.709, 1.144, 8.319], [9.531, 10.237, 11.976], [4.889, 4.062, 7.451], [7.347, 7.184, 11.176], [2.571, 5.163, 8.152], [4.986, 8.916, 5.923], [3.619, 6.698, 12.094], [1.441, 0.015, 9.26], [9.725, 1.384, 18.391], [0.806, 8.001, 5.431], [0.138, 6.085, 7.096], [6.625, 2.439, 6.301], [8.458, 1.833, 13.173], [7.716, 1.087, 10.708], [7.668, 6.59, 12.654], [9.981, 2.153, 11.061], [7.139, 6.139, 9.967], [4.249, 7.911, 11.185], [2.778, 10.134, 8.317], [9.977, 8.903, 11.137], [1.266, 2.675, 8.207], [3.678, 4.028, 8.518], [6.469, 0.862, 6.821], [5.649, 5.036, 12.177], [5.255, 0.9, 12.149], [8.806, 4.262, 14.223], [7.447, 4.266, 8.081], [7.717, 10.283, 6.765], [4.834, 8.659, 7.53], [3.55, 8.438, 5.237], [6.716, 0.282, 9.764], [1.484, 5.181, 6.926], [7.299, 7.582, 7.515], [3.693, 0.978, 12.624], [7.548, 9.508, 9.194], [0.372, 9.172, 15.342], [5.354, 0.035, 5.896], [5.874, 7.916, 11.306], [2.321, 7.546, 5.859], [4.424, 1.367, 17.881], [8.141, 8.837, 14.155], [3.382, 4.727, 22.554], [5.827, 8.222, 22.602], [2.24, 1.278, 19.042], [6.147, 6.47, 20.79], [7.264, 1.222, 21.07], [9.31, 9.409, 17.674], [3.426, 6.466, 20.594], [0.89, 4.475, 14.861], [1.831, 6.274, 16.891], [8.68, 9.969, 20.593], [7.264, 4.721, 21.076], [8.634, 8.222, 22.551], [3.38, 1.222, 22.545], [2.015, 8.219, 21.072], [5.822, 1.217, 22.595], [2.654, 3.3, 15.124], [7.357, 0.759, 18.918], [8.915, 2.018, 15.711], [0.095, 5.601, 16.48], [6.507, 2.753, 14.694], [8.628, 1.224, 22.546], [9.668, 6.764, 14.874], [3.096, 6.347, 18.445], [9.928, 6.469, 22.179], [2.427, 8.263, 18.878], [2.015, 4.721, 21.076], [4.68, 9.967, 22.173], [6.146, 2.972, 20.788], [0.9, 9.97, 20.792], [8.324, 2.925, 18.467], [4.537, 3.596, 16.303], [5.826, 4.717, 22.605], [6.445, 5.185, 15.445], [8.674, 2.975, 20.594], [4.677, 6.468, 22.181], [2.012, 1.222, 21.074], [3.425, 2.978, 20.595], [5.973, 4.893, 17.495], [7.267, 8.219, 21.075], [3.291, 3.006, 18.52], [0.896, 6.469, 20.785], [1.226, 10.657, 17.002], [6.716, 2.896, 17.313], [7.371, 8.446, 18.938], [0.18, 2.069, 16.734], [8.632, 4.727, 22.551], [3.428, 9.967, 20.589], [0.895, 2.97, 20.784], [3.454, 9.368, 16.247], [4.532, 4.623, 18.754], [1.962, 3.118, 16.972], [4.048, 4.546, 14.15], [3.193, 10.097, 18.356], [9.425, 6.789, 17.634], [9.927, 9.969, 22.181], [5.273, 8.454, 16.351], [0.577, 8.217, 22.601], [0.571, 1.222, 22.603], [4.677, 2.97, 22.18], [7.416, 4.737, 18.882], [0.575, 4.718, 22.602], [2.07, 4.686, 19.016], [3.384, 8.22, 22.544], [5.508, 1.562, 16.218], [9.926, 2.97, 22.178], [2.152, 10.537, 15.089], [6.249, 10.209, 15.677], [7.594, 6.615, 14.598], [6.151, 9.968, 20.782], [8.674, 6.472, 20.593], [9.916, 8.409, 13.991], [6.928, 9.914, 14.247], [3.528, 9.146, 11.861], [10.341, 4.396, 13.653], [1.608, 10.134, 13.232], [4.789, 6.703, 17.304], [6.22, 0.131, 13.139], [7.323, 7.703, 16.496], [5.157, 9.42, 18.2], [1.188, 1.811, 14.908], [5.474, 4.008, 14.984], [0.102, 9.581, 16.818], [5.519, 7.405, 14.444], [3.699, 1.461, 15.204], [9.829, 3.883, 17.408], [8.882, 10.591, 18.848], [6.43, 9.865, 19.001], [4.706, 6.029, 13.32]]}, "run_times": ["melt and quench of 2 cells with the learned potential PET-MAD, 64 runs (162 atoms): 3,351 to 7,059 s each on 4 vCPUs (AMD EPYC).", "r²SCAN relaxation, 128 runs (162 atoms): 124 to 1,234 s each on 16 vCPUs (AMD EPYC, Intel Xeon).", "HSE06 single point, 4 runs (162 atoms): 381 to 1,154 s each on 16 vCPUs (AMD EPYC, Intel Xeon)."]}